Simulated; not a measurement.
{"formula": "NaCeP2Se6", "space_group": "P2_1/c", "property": "relaxed structure and ground state", "method": {"name": "PBE", "program": "VASP 6.6.1", "in_general": "The crystal is relaxed with density functional theory in VASP, a plane-wave PAW code, using PBE, a GGA functional, with spin. DFT starts from a learned potential's guess (PET-MAD or PET-OMat) where that lies near the starting structure, and from the starting structure too where the guess goes far. A few collinear magnetic orders are tried wherever a moment survives, and the relaxation keeps the starting symmetry unless such an order lowers it. All this is at 0 K, for perfectly ordered crystals, without zero-point energy, spin–orbit coupling, a Hubbard U or long-range dispersion forces. VASP gives the energies, forces and stresses, and our own optimiser moves the atoms and the cell, with the stress corrected for the finite cutoff."}, "notes": ["Ce's 4f electrons are in the valence. Functionals often place such levels poorly, and we haven't tested PBE on them."], "caution": "Some of these results are doubtful; see the notes after them.", "values": {"volume_Å3_per_atom": 26.63, "density_g_per_cm3": 4.36, "formation_energy_eV_per_atom": -0.758, "band_gap_eV": 0.28, "least_direct_gap_eV": 0.28, "magnetic_order": "ferromagnetic", "net_spin_moment_μB_per_formula_unit": 1.0, "largest_atomic_spin_moment_μB": 0.99}, "structure": {"cell": {"a": 12.488, "b": 7.819, "c": 11.812, "beta": 112.58}, "sites": [["Na", "4e", 0.147, 0.1093, 0.3657], ["Ce", "4e", 0.3445, 0.6056, 0.5855], ["P", "4e", 0.1986, 0.615, 0.2428], ["P", "4e", 0.3223, 0.0957, 0.7437], ["Se", "4e", 0.096, 0.5067, 0.3403], ["Se", "4e", 0.1194, 0.7059, 0.0517], ["Se", "4e", 0.21, 0.2104, 0.1192], ["Se", "4e", 0.3142, 0.6799, 0.8514], ["Se", "4e", 0.4092, 0.1918, 0.9339], ["Se", "4e", 0.4505, 0.5321, 0.182]], "relaxed_in": "PBE", "starting_structure": "a measured one from the Crystallography Open Database", "before_relaxation": {"space_group": "P2_1/c", "cell": {"a": 12.142, "b": 7.698, "c": 11.74, "beta": 111.55}, "sites": [["Na", "4e", 0.1402, 0.1071, 0.3767], ["Ce", "4e", 0.3431, 0.6059, 0.5885], ["P", "4e", 0.1934, 0.6123, 0.249], ["P", "4e", 0.3186, 0.0991, 0.7478], ["Se", "4e", 0.0863, 0.5017, 0.3432], ["Se", "4e", 0.1132, 0.7015, 0.0594], ["Se", "4e", 0.2031, 0.2074, 0.1269], ["Se", "4e", 0.3101, 0.6794, 0.8541], ["Se", "4e", 0.4062, 0.1951, 0.9365], ["Se", "4e", 0.4485, 0.5257, 0.182]]}}, "measured": ["Measured at an unlisted temperature: a = 12.142 Å, b = 7.698 Å, c = 11.740 Å and β = 111.55° (Aitken et al., Inorganic Chemistry, 2001; COD 4317421). The relaxed volume is 4.3% larger. In the measured cell, the relaxed fractional coordinates put every atom within 0.18 Å of its measured place."], "notes_on_the_results": {"notes": ["Relaxed NaCeP₂Se₆: space group P2_1/c, 40 atoms in the primitive cell, 26.63 Å³ per atom, 4.36 g/cm³", "Neighbours: Na has 7 Se at 3.12 to 3.43 Å [1 more Se at 3.88 Å]. Ce has 9 Se at 3.06 to 3.42 Å. P1 and P2 have 3 Se at 2.20 to 2.23 Å and 1 P at 2.26 Å. Se1 and Se3 have 1 P at 2.20 Å, 2 Na at 3.12 to 3.39 Å and 1 Ce at 3.10 to 3.42 Å. Se2 has 1 P at 2.21 Å, 1 Ce at 3.06 Å and 1 Na at 3.41 Å. Se4 and Se5 have 1 P at 2.21 to 2.22 Å, 1 Na at 3.12 to 3.43 Å and 2 Ce at 3.13 to 3.36 Å. Se6 has 1 P at 2.23 Å and 2 Ce at 3.14 and 3.15 Å. The shortest Ce–P distance is 3.75 Å and Na–P 3.82 Å.", "Formation energy: −0.758 eV per atom, from bcc Na (space group Im-3m), fcc Ce (space group Fm-3m), black P (space group Cmce; measured enthalpies usually start from red P or else from white P, which lies higher) and trigonal Se (space group P3_121).", "Magnetism: undecided, since the lowest states are too close to rank with confidence. One has opposed spins and no net moment, and the results here are for another, which is ferromagnetic, with a net moment of 1.00 μB per formula unit (μ₀M = 0.044 T). The pairs that Se bridges at over 140° are Ce–Se–Ce at 6.32 Å (154°). The moments within atomic spheres, whose radii are about 0.4 of each atom's shortest bond and so grow with it, are Ce 0.99 μB.", "This is the lowest state found from eight collinear starts. On the structure relaxed from parallel spins, rougher runs with fewer k-points give the states these energies in meV per Ce, by the share of Ce–Ce pairs that are opposed: none at 5.28 Å, none at 5.82 Å, none at 6.32 Å and all at 8.22 Å, −0.2; parallel, 0; none at 5.28 Å, half at 5.82 Å, half at 6.32 Å and none at 8.22 Å, +0.1; all at 5.28 Å, none at 5.82 Å, all at 6.32 Å and all at 8.22 Å, +0.4. The differences below zero are too small for those runs to tell, and weren't followed up. The list leaves out further states, from +0.5 up.", "Band gap (PBE): 0.28 eV, direct, at a point near k = (0, 0.33, 0). Both edges belong to the majority spin. The valence bands are as high at the zone-boundary point k = (0.5, 0, 0), to within 0.01 eV. Here k is in the reciprocal axes of the conventional cell."]}, "run_times": {"this_calculation": ["The learned potential PET-MAD, first guess at the structure, which DFT may not use (40 atoms): 13 s on 4 vCPUs (Intel Xeon).", "VASP, PBE single point, 14 runs: from 3.0 min (40 atoms, 9 k-points, spin-polarised, light settings) to 40 min (80 atoms, 6 k-points, spin-polarised, light settings) on 32 vCPUs, summing to 3.2 h.", "The learned potential PET-OMat, finite-difference Hessian to precondition DFT's relaxation (40 atoms): 16 s on 4 vCPUs (Intel Xeon).", "VASP, PBE relaxation (40 atoms, 12 k-points, spin-polarised, 5 steps): 90 min on 32 vCPUs (Intel Xeon).", "VASP, PBE single point with band energies (40 atoms, 24 k-points, bands at 84 k-points, spin-polarised): 51 min on 32 vCPUs (AMD EPYC).", "Together these used 179 vCPU-hours."]}}